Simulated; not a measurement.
{"material": "Pnma Ir₃Si₄(100) on Pa-3 PdAs₂(100)", "family": "joints between two conductors", "design": {"substrate": "PdAs2", "film": "Ir3Si4", "fit": 1}, "method": "One abrupt interface between two stoichiometric slabs in vacuum, at 0 K, with the film strained to the substrate. Indices are on the axes of each space group's standard setting. Each crystal was relaxed beforehand in r²SCAN+rVV10 in VASP. The learned potential PET-MAD ranked its faces and endings, and with D3 chose the arrangement, and but for magnetic metals and some other magnets set the film's thinning and inner displacements and each slab's far face, which DFT holds as they are. r²SCAN+rVV10 in our DFT code (PAW, 480 eV, dipole correction) relaxed up to 6 Å on each side of the interface, and the same atoms of each slab alone, for up to three pairs of endings. The values are those of the pair with the highest work of separation less the cost of its two cuts, which is the potential's less what the bare slabs gain in DFT.", "check_against_measurements": {"summary": "The works were compared with published values for 30 pairs. The 6 pairs of solid elements, whose values rest on estimated surface energies, were 0.27 J/m² off (root mean square), but the 24 of a metal on a carbide, nitride or boride, mostly measured as liquid drops and then raised by 28% (the median by which the solid metals' calculated surface energies exceed their liquids' measured surface tensions), were 1.3 J/m² too high on average, and their differences hardly beat predicting none (1.15 against 1.26 J/m²). The work functions of 41 faces, nearly all of elements, were 0.31 eV off, and 0.11 eV too low on average. Works between other compounds, and the distance, are unchecked. About a fifth of the library was added after this comparison: most of its magnets, ordered alloys and semimetals, every crystal of over 24 atoms, and those with Pr, Nd or a noble gas.", "properties": {"work of separation": {"bar": "missed, with an error in a change of 1.18 J/m², against a bar of 0.45 and 1.44 for predicting no change", "least_change_taken_as_resolved": "1.45 J/m²"}, "contact potential": {"bar": "missed, with an error in a change of 0.41 eV, against a bar of 0.30 and 0.82 for predicting no change", "least_change_taken_as_resolved": "0.45 eV"}}}, "warnings": ["Only those faces of Ir₃Si₄ that have small cells were tried, so it may have one of lower energy.", "Nothing tests how far the two crystals would react in time, or whether this interface could be grown. Other faces, endings or oxygen contents can give very different values."], "substrate": {"formula": "PdAs2", "space_group": "Pa-3", "lattice_lengths_A": [6.01, 6.01, 6.01], "face": "(100)", "cells_in_the_ending": 1, "outer_planes_before_relaxing": "As₂, Pd₂ at 0.7 Å, As₂ at 1.4 Å", "on_the_relaxed_bare_face": "each element's outermost atom lies at a depth of 0.0 Å for As and 0.8 Å for Pd", "bare_work_function_eV": 5.16}, "film": {"formula": "Ir3Si4", "space_group": "Pnma", "lattice_lengths_A": [18.859, 3.691, 5.79], "face": "(100)", "cells_in_the_ending": 1, "outer_planes_before_relaxing": "Si, Si at 1.0 Å, Ir₂ at 1.6 Å, Si at 2.6 Å", "on_the_relaxed_bare_face": "each element's outermost atom lies at a depth of 0.0 Å for Si and 1.5 Å for Ir", "note": "The lattice lengths are the unstrained crystal's, and the bare levels the strained film's.", "bare_work_function_eV": 4.5}, "fit": "5 cells of Ir₃Si₄(100) on 3 of PdAs₂(100), with [001] along [010], in 108.4 Å² and 212 atoms; the film is strained by +3.8% and −2.3% in the plane and +0.0% along its normal", "values": {"work_of_separation_J_per_m2": 2.13, "shortest_distance_across_A": 2.29, "contact_potential_eV": -0.66}, "standard_errors": {"work_of_separation_J_per_m2": 0.1, "contact_potential_eV": 0.16, "shortest_distance_across_A": 0.05}, "definitions": {"work_of_separation_J_per_m2": "The energy to part the interface into two relaxed slabs, with the film still strained.", "shortest_distance_across_A": "The shortest distance between an atom of the substrate and one of the film.", "contact_potential_eV": "The film's work function less the substrate's, on the bare faces that join.", "standard_errors": "Rough allowances for tied endings, a field in a slab, charge in r²SCAN's bands or a semimetal's gap on the k-mesh. They aren't statistical, and leave out the method's own error."}, "search": ["the learned potential PET-MAD, with D3's dispersion, relaxed 48 placings of 3 pairs of endings, and has a work of separation of 2.33 J/m² for this one", "PdAs₂ ends, before relaxing and in one cell of its face, in As₂, Pd₂ at 0.7 Å, As₂ at 1.4 Å", "Ir₃Si₄ ends, before relaxing and in one cell of its face, in Si, Si at 1.0 Å, Ir₂ at 1.6 Å, Si at 2.6 Å"], "other_endings": ["in the same DFT with Ir₃Si₄ ending in Si, Ir₂ at 1.0 Å, Si at 1.6 Å, Si at 2.6 Å, which ranks 0.02 J/m² behind: contact potential −0.46 eV and work of separation 2.32 J/m², with a bare work function of 4.70 eV for Ir₃Si₄ and Si–Pd nearest across (its joined cell's furthest atom, of As, moved 0.40 Å; less sure, for a rearranged bare slab)", "in the same DFT with Ir₃Si₄ ending in Si, Ir at 0.3 Å, Ir at 1.5 Å, Si at 1.9 Å, which ranks 0.03 J/m² behind: contact potential −0.34 eV and work of separation 2.09 J/m², with a bare work function of 4.81 eV for Ir₃Si₄ and Si–Pd nearest across (its joined cell's furthest atom, of Si, moved 1.24 Å; less sure, for a rearranged joined cell and a rearranged bare slab)", "another pair of endings ties with the first, in this ranking or in the potential's alone, so its values could have come first"], "bonding": "shortest distance across 2.29 Å (Si–Pd, the film's atom first); contacts within 1.17 times their covalent radii and 0.7 Å of both atoms' shortest: Si–Pd 3.7 per nm² at 2.29–2.59 Å, Si–As 5.5 per nm² at 2.30–2.57 Å, Ir–As 0.9 per nm² at 2.60 Å", "structure": {"cell_A": [[6.01, 0.0, 0.0], [0.0, 18.03, 0.0], [0.0, 0.0, 43.2]], "symbols": "As As Pd Pd As As As As Pd Pd As As As As Pd Pd As As As As Pd Pd As As As As Pd Pd As As As As Pd Pd As As As As Pd Pd As As As As Pd Pd As As As As Pd Pd As As As As Pd Pd As As As As Pd Pd As As As As Pd Pd As As Si Ir Ir Si Si Si Ir Ir Si Si Ir Ir Si Si Si Ir Ir Si Si Si Ir Ir Si Si Ir Ir Si Si Si Ir Ir Si Si Si Ir Ir Si Si Ir Ir Si Si Si Ir Ir Si Si Si Ir Ir Si Si Ir Ir Si Si Si Ir Ir Si Si Si Ir Ir Si Si Ir Ir Si Si Si Ir Ir Si Si Si Ir Ir Si Si Ir Ir Si Si Si Ir Ir Si Si Si Ir Ir Si Si Ir Ir Si Si Si Ir Ir Si Si Si Ir Ir Si Si Ir Ir Si Si Si Ir Ir Si Si Si Ir Ir Si Si Ir Ir Si Si Si Ir Ir Si Si Si Ir Ir Si Si Ir Ir Si Si", "substrate_atoms": 72, "positions_from_the_learned_potential_A": [[3.78, 3.87, 6.69], [5.23, 0.87, 6.7], [5.96, 3.07, 7.45], [3.05, 0.06, 7.45], [2.32, 2.39, 7.92], [0.68, 5.4, 7.92], [3.71, 5.3, 9.68], [5.3, 2.3, 9.68], [0.01, 18.02, 10.35], [3.0, 3.0, 10.35], [2.3, 0.7, 11.03], [0.71, 3.71, 11.03], [3.69, 3.69, 12.69], [5.3, 0.74, 12.64], [6.0, 3.03, 13.39], [2.99, 0.03, 13.35], [2.3, 2.32, 14.12], [0.72, 5.31, 14.03], [3.68, 5.3, 15.79], [5.2, 2.41, 15.8], [5.99, 0.16, 16.32], [2.93, 3.02, 16.57], [2.3, 0.66, 17.1], [0.69, 3.68, 17.31], [3.78, 9.88, 6.69], [5.23, 6.88, 6.7], [5.96, 9.08, 7.45], [3.05, 6.07, 7.45], [2.32, 8.4, 7.92], [0.68, 11.41, 7.92], [3.71, 11.31, 9.68], [5.3, 8.31, 9.68], [0.01, 6.0, 10.35], [3.0, 9.01, 10.35], [2.3, 6.71, 11.03], [0.71, 9.72, 11.03], [3.71, 9.72, 12.65], [5.32, 6.69, 12.65], [6.01, 9.0, 13.32], [3.02, 5.99, 13.36], [2.3, 8.3, 13.99], [0.7, 11.33, 14.01], [3.7, 11.37, 15.79], [5.24, 8.25, 15.6], [6.0, 5.98, 16.34], [2.99, 9.05, 16.31], [2.25, 6.82, 17.0], [0.69, 9.69, 16.85], [3.78, 15.89, 6.69], [5.23, 12.89, 6.7], [5.96, 15.09, 7.45], [3.05, 12.08, 7.45], [2.32, 14.41, 7.92], [0.68, 17.42, 7.92], [3.71, 17.32, 9.68], [5.3, 14.32, 9.68], [0.01, 12.01, 10.35], [3.0, 15.02, 10.35], [2.3, 12.72, 11.03], [0.71, 15.73, 11.03], [3.71, 15.75, 12.64], [5.31, 12.72, 12.65], [6.0, 15.04, 13.33], [3.02, 12.02, 13.37], [2.3, 14.32, 13.98], [0.68, 17.38, 14.0], [3.73, 17.39, 15.67], [5.27, 14.35, 15.67], [0.0, 12.06, 16.35], [3.0, 15.09, 16.26], [2.25, 12.9, 17.04], [0.74, 15.9, 16.78], [3.03, 1.5, 36.51], [1.6, 3.3, 36.13], [5.0, 1.5, 35.08], [3.46, 3.3, 34.74], [0.72, 3.3, 33.99], [3.99, 1.5, 32.98], [2.63, 3.3, 32.4], [0.26, 1.5, 32.35], [4.94, 3.3, 31.32], [1.94, 1.5, 30.63], [3.26, 3.31, 29.59], [5.65, 1.48, 29.53], [0.99, 3.28, 28.97], [3.78, 1.5, 27.98], [0.45, 1.51, 27.2], [2.1, 3.31, 26.85], [4.51, 1.52, 25.67], [0.15, 3.32, 25.33], [2.82, 3.32, 24.55], [5.62, 1.52, 23.51], [0.95, 3.32, 22.9], [3.33, 1.54, 22.97], [4.73, 3.31, 21.8], [1.81, 1.56, 21.05], [0.47, 3.25, 19.88], [4.1, 1.54, 20.19], [2.84, 3.27, 19.12], [5.71, 1.13, 18.54], [3.03, 15.92, 36.51], [1.6, 17.72, 36.13], [5.0, 15.92, 35.08], [3.46, 17.73, 34.74], [0.72, 17.73, 33.99], [3.99, 15.93, 32.98], [2.63, 17.73, 32.4], [0.26, 15.92, 32.35], [4.94, 17.73, 31.32], [1.94, 15.92, 30.63], [3.26, 17.73, 29.59], [5.65, 15.9, 29.53], [0.99, 17.71, 28.97], [3.78, 15.92, 27.98], [0.45, 15.93, 27.2], [2.1, 17.73, 26.85], [4.51, 15.94, 25.67], [0.15, 17.74, 25.33], [2.82, 17.74, 24.55], [5.61, 15.96, 23.53], [0.94, 17.75, 23.04], [3.33, 15.93, 22.94], [4.6, 17.73, 21.87], [1.7, 15.86, 21.11], [0.42, 17.74, 20.29], [3.94, 15.85, 20.11], [2.71, 17.77, 19.34], [5.95, 15.86, 18.93], [3.03, 12.31, 36.51], [1.6, 14.12, 36.13], [5.0, 12.32, 35.08], [3.46, 14.12, 34.74], [0.72, 14.12, 33.99], [3.99, 12.32, 32.98], [2.63, 14.12, 32.4], [0.26, 12.32, 32.35], [4.94, 14.12, 31.32], [1.94, 12.31, 30.63], [3.26, 14.13, 29.59], [5.65, 12.29, 29.53], [0.99, 14.1, 28.97], [3.78, 12.31, 27.98], [0.45, 12.32, 27.2], [2.1, 14.13, 26.85], [4.51, 12.33, 25.67], [0.15, 14.14, 25.33], [2.82, 14.13, 24.55], [5.64, 12.34, 23.55], [0.96, 14.16, 23.02], [3.35, 12.34, 23.04], [4.65, 14.14, 21.9], [1.84, 12.37, 21.24], [0.4, 13.96, 20.22], [4.05, 12.32, 20.27], [2.65, 13.98, 19.26], [5.73, 12.31, 18.63], [3.03, 8.71, 36.51], [1.6, 10.51, 36.13], [5.0, 8.71, 35.08], [3.46, 10.51, 34.74], [0.72, 10.51, 33.99], [3.99, 8.71, 32.98], [2.63, 10.52, 32.4], [0.26, 8.71, 32.35], [4.94, 10.52, 31.32], [1.94, 8.71, 30.63], [3.26, 10.52, 29.59], [5.65, 8.69, 29.53], [0.99, 10.5, 28.97], [3.78, 8.71, 27.98], [0.45, 8.72, 27.2], [2.1, 10.52, 26.85], [4.51, 8.73, 25.67], [0.15, 10.53, 25.33], [2.82, 10.53, 24.55], [5.62, 8.71, 23.54], [0.96, 10.52, 23.05], [3.33, 8.73, 22.98], [4.65, 10.53, 21.94], [1.71, 8.78, 21.16], [0.42, 10.71, 20.29], [3.99, 8.75, 20.18], [2.68, 10.57, 19.48], [5.93, 8.85, 18.89], [3.03, 5.1, 36.51], [1.6, 6.9, 36.13], [5.0, 5.11, 35.08], [3.46, 6.91, 34.74], [0.72, 6.91, 33.99], [3.99, 5.11, 32.98], [2.63, 6.91, 32.4], [0.26, 5.11, 32.35], [4.94, 6.91, 31.32], [1.94, 5.1, 30.63], [3.26, 6.92, 29.59], [5.65, 5.08, 29.53], [0.99, 6.89, 28.97], [3.78, 5.1, 27.98], [0.45, 5.11, 27.2], [2.1, 6.92, 26.85], [4.51, 5.12, 25.67], [0.15, 6.92, 25.33], [2.82, 6.92, 24.55], [5.61, 5.11, 23.51], [0.94, 6.92, 23.03], [3.33, 5.08, 22.95], [4.62, 6.92, 21.87], [1.74, 5.05, 21.03], [0.42, 6.96, 20.26], [4.03, 5.05, 20.17], [2.7, 6.9, 19.36], [5.59, 5.57, 18.58]], "relaxed_positions_A": [[3.78, 3.87, 6.69], [5.23, 0.87, 6.7], [5.96, 3.07, 7.45], [3.05, 0.06, 7.45], [2.32, 2.39, 7.92], [0.68, 5.4, 7.92], [3.71, 5.3, 9.68], [5.3, 2.3, 9.68], [0.01, 18.02, 10.35], [3.0, 3.0, 10.35], [2.3, 0.7, 11.03], [0.71, 3.71, 11.03], [3.68, 3.66, 12.69], [5.3, 0.73, 12.64], [6.01, 3.01, 13.37], [3.0, 0.01, 13.33], [2.3, 2.29, 14.11], [0.72, 5.28, 14.02], [3.67, 5.26, 15.75], [5.23, 2.43, 15.79], [5.98, 0.15, 16.29], [2.92, 3.01, 16.59], [2.28, 0.66, 17.08], [0.69, 3.65, 17.4], [3.78, 9.88, 6.69], [5.23, 6.88, 6.7], [5.96, 9.08, 7.45], [3.05, 6.07, 7.45], [2.32, 8.4, 7.92], [0.68, 11.41, 7.92], [3.71, 11.31, 9.68], [5.3, 8.31, 9.68], [0.01, 6.0, 10.35], [3.0, 9.01, 10.35], [2.3, 6.71, 11.03], [0.71, 9.72, 11.03], [3.7, 9.7, 12.66], [5.32, 6.65, 12.64], [5.99, 8.97, 13.3], [3.02, 5.95, 13.35], [2.29, 8.26, 13.97], [0.7, 11.29, 14.01], [3.67, 11.36, 15.78], [5.2, 8.23, 15.56], [5.98, 5.95, 16.33], [2.95, 9.02, 16.28], [2.23, 6.78, 16.96], [0.62, 9.66, 16.84], [3.78, 15.89, 6.69], [5.23, 12.89, 6.7], [5.96, 15.09, 7.45], [3.05, 12.08, 7.45], [2.32, 14.41, 7.92], [0.68, 17.42, 7.92], [3.71, 17.32, 9.68], [5.3, 14.32, 9.68], [0.01, 12.01, 10.35], [3.0, 15.02, 10.35], [2.3, 12.72, 11.03], [0.71, 15.73, 11.03], [3.7, 15.73, 12.66], [5.32, 12.7, 12.65], [5.99, 15.01, 13.32], [3.02, 11.99, 13.36], [2.29, 14.28, 13.96], [0.69, 17.36, 13.98], [3.72, 17.39, 15.66], [5.25, 14.34, 15.64], [-0.02, 12.04, 16.35], [2.97, 15.09, 16.21], [2.22, 12.93, 17.0], [0.7, 15.89, 16.76], [3.06, 1.49, 36.54], [1.63, 3.29, 36.16], [5.03, 1.49, 35.11], [3.5, 3.29, 34.77], [0.76, 3.29, 34.02], [4.02, 1.49, 33.01], [2.67, 3.3, 32.43], [0.29, 1.49, 32.38], [4.98, 3.3, 31.35], [1.97, 1.49, 30.66], [3.3, 3.3, 29.62], [5.69, 1.47, 29.56], [1.02, 3.28, 29.0], [3.81, 1.49, 28.01], [0.48, 1.5, 27.23], [2.14, 3.3, 26.89], [4.54, 1.51, 25.7], [0.18, 3.31, 25.36], [2.86, 3.31, 24.58], [5.65, 1.52, 23.54], [0.97, 3.31, 22.95], [3.37, 1.55, 22.98], [4.76, 3.3, 21.79], [1.83, 1.55, 21.06], [0.51, 3.25, 19.96], [4.1, 1.47, 20.21], [2.9, 3.27, 19.16], [5.62, 1.0, 18.53], [3.06, 15.91, 36.54], [1.63, 17.71, 36.16], [5.03, 15.92, 35.11], [3.5, 17.72, 34.77], [0.76, 17.72, 34.02], [4.02, 15.92, 33.01], [2.67, 17.72, 32.43], [0.29, 15.92, 32.38], [4.98, 17.72, 31.35], [1.97, 15.91, 30.66], [3.3, 17.73, 29.62], [5.69, 15.89, 29.56], [1.02, 17.7, 29.0], [3.81, 15.91, 28.01], [0.48, 15.92, 27.23], [2.14, 17.73, 26.89], [4.54, 15.93, 25.7], [0.18, 17.73, 25.36], [2.86, 17.73, 24.58], [5.65, 15.94, 23.57], [0.98, 17.74, 23.07], [3.37, 15.93, 22.96], [4.65, 17.73, 21.93], [1.71, 15.87, 21.15], [0.44, 17.74, 20.31], [3.94, 15.86, 20.13], [2.69, 17.75, 19.33], [5.95, 15.86, 18.94], [3.06, 12.31, 36.54], [1.63, 14.11, 36.16], [5.03, 12.31, 35.11], [3.5, 14.11, 34.77], [0.76, 14.11, 34.02], [4.02, 12.31, 33.01], [2.67, 14.11, 32.43], [0.29, 12.31, 32.38], [4.98, 14.11, 31.35], [1.97, 12.31, 30.66], [3.3, 14.12, 29.62], [5.69, 12.29, 29.56], [1.02, 14.09, 29.0], [3.81, 12.31, 28.01], [0.48, 12.32, 27.23], [2.14, 14.12, 26.89], [4.54, 12.32, 25.7], [0.18, 14.13, 25.36], [2.86, 14.13, 24.58], [5.68, 12.33, 23.58], [0.99, 14.15, 23.06], [3.39, 12.33, 23.06], [4.68, 14.14, 21.93], [1.85, 12.37, 21.27], [0.42, 13.97, 20.24], [4.04, 12.33, 20.29], [2.67, 13.99, 19.29], [5.72, 12.3, 18.66], [3.06, 8.7, 36.54], [1.63, 10.5, 36.16], [5.03, 8.7, 35.11], [3.5, 10.51, 34.77], [0.76, 10.51, 34.02], [4.02, 8.7, 33.01], [2.67, 10.51, 32.43], [0.29, 8.7, 32.38], [4.98, 10.51, 31.35], [1.97, 8.7, 30.66], [3.3, 10.51, 29.62], [5.69, 8.68, 29.56], [1.02, 10.49, 29.0], [3.81, 8.7, 28.01], [0.48, 8.71, 27.23], [2.14, 10.51, 26.89], [4.54, 8.72, 25.7], [0.18, 10.52, 25.36], [2.86, 10.52, 24.58], [5.65, 8.71, 23.58], [0.99, 10.51, 23.08], [3.38, 8.71, 23.0], [4.68, 10.52, 21.96], [1.71, 8.75, 21.21], [0.45, 10.68, 20.32], [3.99, 8.71, 20.22], [2.72, 10.54, 19.55], [5.92, 8.86, 18.92], [3.06, 5.09, 36.54], [1.63, 6.9, 36.16], [5.03, 5.1, 35.11], [3.5, 6.9, 34.77], [0.76, 6.9, 34.02], [4.02, 5.1, 33.01], [2.67, 6.9, 32.43], [0.29, 5.1, 32.38], [4.98, 6.9, 31.35], [1.97, 5.09, 30.66], [3.3, 6.91, 29.62], [5.69, 5.07, 29.56], [1.02, 6.88, 29.0], [3.81, 5.09, 28.01], [0.48, 5.1, 27.23], [2.14, 6.91, 26.89], [4.54, 5.11, 25.7], [0.18, 6.92, 25.36], [2.86, 6.91, 24.58], [5.64, 5.1, 23.54], [0.98, 6.91, 23.06], [3.36, 5.07, 22.96], [4.66, 6.9, 21.93], [1.76, 5.03, 21.04], [0.43, 6.93, 20.27], [4.04, 5.11, 20.18], [2.68, 6.91, 19.34], [5.55, 5.62, 18.56]], "largest_force_eV_per_A": 0.016}, "run_times": ["structure search with the learned potential PET-MAD and D3 (212 atoms): 728 s on 16 vCPUs (AMD EPYC).", "r²SCAN+rVV10 relaxation of a slab in our DFT code, 7 runs (72 to 212 atoms): 162 to 2,412 s each on 16 vCPUs (AMD EPYC, Intel Xeon).", "r²SCAN+rVV10 single point of a slab in our DFT code, 3 runs (212 atoms): 275 to 570 s each on 60 vCPUs (AMD EPYC, Intel Xeon).", "r²SCAN+rVV10 single point of a slab in our DFT code, 4 runs (72 to 140 atoms): 120 to 209 s each on 16 vCPUs (AMD EPYC)."]}